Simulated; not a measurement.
{"formula": "La4CoZn", "space_group": "P2_1/m", "property": "magnetic ground state among collinear orders", "method": {"name": "r²SCAN", "program": "dft", "known_error": "On metals of V to Ni other than oxides and halides in our tests, it told rightly whether a magnet has a net moment or is an antiferromagnet in 82 of 96, made strong magnets' net moments 14% too large on average, and gave moments to 13 of 22 that have no magnetic order. Its competing phases and elements may have used any of our builds. Put on one zero, their energies agreed within 0.13 meV per atom in nine of ten, but about one magnetic run in fifty ended in another state."}, "notes": ["r²SCAN puts the magnetic metals Cr, Fe and Co too low in energy beside many of their compounds, so one that has been made can seem unstable, most of all where that element is among its competing phases."], "caution": "Some of these results are doubtful; see the notes after them.", "values": {"magnetic_order": "none", "kind_of_order_is_decided_in_this_method": true, "net_moment_μB_per_formula_unit": 0.0}, "structure": {"cell": {"a": 5.915, "b": 7.181, "c": 8.242, "beta": 100.44}, "sites": [["La", "2e", 0.1017, 0.25, 0.0631], ["La", "2e", 0.8044, 0.25, 0.6077], ["La", "4f", 0.3738, 0.5009, 0.7786], ["Co", "2e", 0.6638, 0.25, 0.9386], ["Zn", "2e", 0.265, 0.25, 0.4361]], "relaxed_in": "r²SCAN", "starting_structure": "a calculated one from the Alexandria database"}, "ground_state": {"method": "r²SCAN", "program": "dft", "energy_above_hull_meV_per_atom": 67}, "notes_on_the_results": {"notes": ["Another structure of this formula, one built by analogy with a form of La₄MgCo, in space group F-43m, lies 26 meV per atom below the crystal.", "No moments are counted, by the atomic spheres and the net moment, but the run that gives the ground state's energy is spin-polarised, which the real crystal may not be. Its spin density's absolute value adds up to 0.07 μB per atom. Other results here may be for a state without spin."]}}